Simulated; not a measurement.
{"formula": "BaPtGa6", "space_group": "P4/mmm", "property": "electric field gradients and quadrupole couplings", "method": {"name": "r²SCAN", "program": "dft", "known_error": "These runs use's own PAW data, which differ from the ground state's."}, "notes": ["The gradients are for atoms at rest. Vzz is the tensor's principal value of largest size. A coupling is the size of eQVzz/h, for the isotope's tabulated quadrupole moment Q (Stone, IAEA, INDC(NDS)-0833, 2021). A site's number counts its element's sites in the structure's order.", "Spin–orbit coupling is left out, which can move the gradients at and beside Pt. In our tests it moved some heavy elements' by next to nothing, and Bi's in Bi₂Se₃ by over half.", "We haven't compared a gradient at Pt with measurement, so the known error doesn't cover it."], "caution": "Some of these results are doubtful; see the notes after them.", "values": {"sites": {"Ba": {"Vzz_1e21_V_per_m2": 3.53, "asymmetry": 0.0, "isotope": "137Ba", "quadrupole_coupling_size_MHz": 20.1, "highest_NQR_line_MHz": 10.1}, "Pt": {"Vzz_1e21_V_per_m2": 6.34, "asymmetry": 0.0, "Vzz_axis": "along c"}, "Ga1": {"Vzz_1e21_V_per_m2": -2.14, "asymmetry": 0.0, "isotope": "69Ga", "quadrupole_coupling_size_MHz": 8.83, "highest_NQR_line_MHz": 4.42}, "Ga2": {"Vzz_1e21_V_per_m2": 7.17, "asymmetry": 0.21, "isotope": "69Ga", "quadrupole_coupling_size_MHz": 29.6, "highest_NQR_line_MHz": 14.9}}}, "structure": {"cell": {"a": 4.461, "c": 8.118}, "sites": [["Ba", "1a", 0, 0, 0], ["Pt", "1b", 0, 0, 0.5], ["Ga", "2h", 0.5, 0.5, 0.1581], ["Ga", "4i", 0, 0.5, 0.335]], "relaxed_in": "r²SCAN", "starting_structure": "a calculated one from the Open Quantum Materials Database"}, "ground_state": {"method": "r²SCAN", "program": "dft", "energy_above_hull_meV_per_atom": 0, "magnetic_order": "none"}, "notes_on_the_results": {"notes": ["By Löwdin's projections in the DFT code, Pt's d orbitals hold 8.98 electrons, and dxy + dx²−y² − (dxz + dyz)/2 − dz² is −0.09, with z along the axis of Vzz. These counts move charge from anions to cations, so they compare only between sites with like neighbours, and to about 0.03 electron. A positive imbalance makes Vzz more positive, but uneven p orbitals, which aren't counted, often outweigh it.", "The gradient at Pt is what is left of large parts that cancel.", "At Ba, Ga1 and Ga2, a coarser mesh of k-points may change the gradient by up to a quarter, or by 0.04 × 10²¹ V/m² where it is small."]}, "run_times": {"this_property": ["r²SCAN single point with electric field gradients (8 atoms, 2,268 k-points): 59 s on 4 vCPUs (Intel Xeon).", "r²SCAN single point with electric field gradients on a coarser k-mesh as a check (8 atoms, 1,152 k-points): 24 s on 4 vCPUs (Intel Xeon).", "r²SCAN single point (8 atoms, 512 k-points): 23 s on 4 vCPUs (AMD EPYC).", "Together these used 7.1 vCPU-minutes."]}}